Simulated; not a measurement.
{"formula": "Sc6InSn", "space_group": "P4/mmm", "property": "Bader charges", "method": {"name": "r²SCAN, with Bader's analysis of the density", "program": "our DFT code", "known_error": "In our tests on over 100 crystals, our DFT code's and VASP's mean charges of an element differed by 0.01 e in the median, and by about 0.3 e at most, in perchlorates, where our DFT code's match a calculation with all the electrons."}, "notes": ["Sites are numbered by element in the order of the structure's list, and are given only where an element's atoms differ by 0.05 e or more.", "A Bader charge is not an oxidation state: in a salt it's usually smaller, and in an alloy it also counts how the atoms share the space.", "Our own script averages the atoms' charges, and gives any maximum of the density on a bond between two like atoms of a non-metal or metalloid to those atoms.", "Electrons between the atoms, as in an electride, count as an atom's unless the density has a maximum there.", "The values leave out spin–orbit coupling.", "The remaining notes are on the crystal's structure and ground state.", "r²SCAN can give a metal moments that are too large, or that the real one lacks, and can choose the wrong order."], "values": {"mean_charges_e": {"Sc": 0.81, "In": -2.45, "Sn": -2.42}, "charges_of_unlike_sites_e": {"Sc1": 0.92, "Sc2": 0.51, "Sc3": 0.86}, "mean_basin_volumes_Å3": {"Sc": 17.2, "In": 40.2, "Sn": 41.0}}, "structure": {"cell": {"a": 4.521, "c": 9.035}, "sites": [["Sc", "1a", 0, 0, 0], ["Sc", "1b", 0, 0, 0.5], ["Sc", "4i", 0, 0.5, 0.2496], ["In", "1c", 0.5, 0.5, 0], ["Sn", "1d", 0.5, 0.5, 0.5]], "relaxed_in": "r²SCAN", "starting_structure": "a calculated one from the Alexandria database"}, "ground_state": {"method": "r²SCAN", "program": "our DFT code", "energy_above_hull_meV_per_atom": 14, "magnetic_order": "ferromagnetic"}, "run_times": {"this_property": ["Our DFT code, r²SCAN single point with Bader charges (8 atoms, 486 k-points, spin-polarised): 78 s on 4 vCPUs (AMD EPYC)."]}}